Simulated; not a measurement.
{"material": "amorphous SiO₂/largely crystalline HfO₂ with an oxide layer of 50% Ag and 50% Sn", "family": "dipole layers between amorphous silica and largely crystalline hafnia", "design": {"dopant": "Ag", "codopant": "Sn", "share": 50}, "added_cations_1e14_per_cm2": {"Ag": 3.63, "Sn": 3.63}, "method": "Learned potentials made this structure. NEP89 quenched the two films, and PET-MAD relaxed them, and then, with every mass set to 25 u, melted the middle of the stack at 5000 K, held it at 3200 K for 4.5 ps, cooled it to 1400 K in 9 ps and then to 100 K, and relaxed it. r²SCAN at 500 eV (PAW, Γ point, dipole correction) then relaxed it for up to 12 steps, towards 0.12 eV/Å. Atoms tagged 0 stayed where the potentials put them, and those tagged 2 moved as one body. The undoped stacks' and crystalline oxides' values were calculated beforehand in the DFT code, with the same PAW files. A threshold shift is the vacuum step of a blank, which is the same stack with a layer of HfO₂, less this stack's.", "check_against_measurements": "This method missed its check: for six elements, differences between mean shifts were 0.32 V off, where 0.25 was allowed and predicting no change gives 0.44. That supports a large change's direction, and not its size. The other quantities are unchecked. No measured shift was compared for Ag. No measured shift was compared for Sn.", "limits": "There is no silicon channel, gate metal or fixed charge, and the layer was put at the interface by hand. The potentials have no explicit long-range electrostatics. PET-MAD's energies favour large dipoles more than r²SCAN's do, so it probably exaggerates differences between layers. The slab's free faces can set its gap. The melt's height is fixed by an assumed volume for each oxide, which the added thickness mostly repeats.", "note": "This is one small glass. Its step scatters from glass to glass by 0.6 to 1.2 V, depending on the layer, so only the mean of many is a prediction. A state's shares are as the DFT code divides it among the atoms, and another division would give other shares.", "zero_of_the_shifts": "The blank only adds HfO₂ to HfO₂, which should shift nothing, yet its vacuum step lies 0.26 ± 0.05 V from that of the stack with no layer, for an unknown cause. So the zero of these shifts is unsure by about that much, and those from the blank were mostly more negative than the measured ones.", "threshold_shift_of_all_cells_V": {"mean": -0.548, "standard_error": 0.089, "cells": 108, "mean_from_the_stack_with_no_layer": -0.274}, "r2SCAN": {"vacuum_step_hafnia_less_silica_eV": -0.561, "slab_gap_eV": 1.323, "highest_filled_state_shares": {"Si": 0.01, "O": 0.44, "Hf": 0.01, "Sn": 0.01, "Ag": 0.53}, "lowest_empty_state_shares": {"Si": 0.04, "O": 0.47, "Hf": 0.01, "Sn": 0.33, "Ag": 0.16}, "threshold_shift_V": -0.06, "largest_force_left_eV_per_angstrom": 1.705, "dopants": {"Ag": {"effective_coordination_number": 3.7, "oxygen_bond_angstrom": 2.341, "share_of_its_oxygens_on_Si": 0.62, "share_of_its_oxygens_on_Hf": 0.5}, "Sn": {"effective_coordination_number": 5.19, "oxygen_bond_angstrom": 2.035, "share_of_its_oxygens_on_Si": 0.3, "share_of_its_oxygens_on_Hf": 0.75}}, "Si_O_Si_bridges": 40, "oxygens_on_one_Si": 16, "O_O_bonds": 0}, "structure_from_the_learned_potentials": {"cell_angstrom": [10.5, 10.5, 29.0], "elements": "Si O O Si Si O O O O Si O O O Si O Si O Si O O O O Si O Si Si Si Si O O Si O O O Si Si Si Si O O O O Si O O O Si O O O O O O O O Si O O O O O O O O O Si O Si O Si O Si O O O Hf O O Hf O Hf Hf Hf O O Hf Hf O Hf O O O Hf O Hf O O O O O Hf Hf O O Hf O Hf O O O O O O Hf Hf O O Hf O O O O O Hf O Hf O O O Hf O Hf O O O Hf Hf O O Hf O O O O O Sn Sn Sn Ag O O O O Ag O O Sn Ag O O O Ag", "tags": "011110101110101011011100011100110011010010000101001111111101111000100001212211212121211222211211112122212211112111122122121122222212211212112121111111111111111111", "positions_angstrom": [[6.169, 8.598, 8.491], [2.682, 9.397, 12.815], [9.789, 3.219, 9.64], [9.421, 0.546, 11.75], [7.04, 9.778, 13.168], [3.147, 6.063, 6.732], [3.743, 8.484, 18.32], [7.966, 6.501, 5.988], [5.538, 7.97, 9.873], [0.032, 0.157, 16.354], [8.311, 9.973, 12.172], [3.481, 0.656, 8.152], [8.143, 2.691, 14.98], [1.668, 5.991, 7.422], [5.904, 9.083, 12.229], [1.436, 3.488, 6.123], [4.036, 7.268, 11.873], [1.925, 0.246, 12.362], [7.749, 8.847, 8.682], [0.391, 10.42, 11.985], [5.014, 1.337, 10.152], [10.397, 0.907, 17.834], [9.06, 3.06, 6.468], [9.16, 4.525, 7.113], [2.323, 1.757, 8.339], [10.076, 4.252, 10.871], [7.466, 5.673, 11.088], [0.853, 7.027, 10.156], [2.502, 4.258, 5.11], [5.231, 5.897, 5.332], [8.839, 7.861, 9.387], [8.665, 4.689, 11.625], [0.892, 1.212, 8.861], [1.892, 6.64, 8.902], [5.543, 7.71, 11.52], [9.556, 2.305, 14.298], [6.396, 6.218, 6.476], [2.693, 7.786, 12.631], [6.425, 4.864, 7.413], [9.197, 1.808, 7.502], [7.453, 8.787, 14.365], [5.918, 7.503, 7.331], [6.14, 3.351, 6.836], [2.119, 2.193, 6.787], [5.834, 2.175, 7.906], [2.969, 2.831, 9.386], [3.899, 4.96, 5.759], [1.564, 7.371, 11.537], [10.445, 3.09, 5.528], [4.702, 3.563, 6.087], [2.148, 6.141, 16.616], [3.644, 3.052, 11.912], [0.045, 5.664, 10.258], [0.814, 3.732, 11.736], [6.43, 6.457, 12.143], [3.625, 2.029, 10.706], [10.444, 6.085, 18.064], [9.277, 1.854, 12.71], [7.493, 2.953, 5.953], [6.457, 4.816, 10.195], [8.135, 7.074, 10.58], [10.349, 8.3, 9.835], [2.642, 0.783, 11.01], [9.209, 6.753, 8.32], [0.376, 6.528, 6.501], [5.028, 0.92, 8.57], [9.34, 9.539, 16.513], [9.854, 1.72, 8.984], [5.696, 10.062, 8.07], [9.309, 6.097, 6.871], [1.32, 4.409, 7.482], [4.128, 3.174, 16.587], [7.275, 10.105, 22.073], [7.242, 8.582, 18.104], [2.021, 2.37, 23.838], [5.525, 3.741, 22.363], [4.922, 4.615, 16.384], [9.069, 0.966, 19.99], [3.777, 6.325, 23.466], [0.276, 8.852, 18.534], [2.025, 3.74, 22.365], [5.47, 10.004, 18.549], [9.024, 8.991, 22.366], [4.703, 2.138, 15.478], [5.527, 5.179, 23.889], [5.676, 4.723, 18.518], [0.181, 7.325, 19.79], [7.273, 7.579, 21.881], [0.277, 6.326, 23.466], [0.272, 7.578, 21.881], [9.024, 7.621, 23.839], [5.611, 8.752, 20.209], [2.135, 9.792, 18.521], [5.526, 10.43, 23.888], [1.772, 4.86, 18.145], [5.515, 9.75, 16.474], [9.031, 3.47, 20.282], [8.926, 6.197, 20.132], [2.022, 7.62, 23.841], [5.469, 0.964, 20.082], [2.024, 8.99, 22.367], [7.276, 6.326, 23.465], [3.769, 7.578, 21.882], [1.879, 0.892, 19.793], [0.275, 1.077, 23.463], [0.275, 10.104, 22.075], [0.242, 2.15, 19.666], [3.76, 5.416, 18.605], [3.745, 0.55, 18.243], [2.556, 3.367, 16.871], [0.271, 2.328, 21.879], [4.731, 2.849, 18.082], [2.089, 8.66, 20.286], [1.925, 3.338, 13.334], [8.915, 9.98, 18.541], [9.025, 10.429, 23.889], [3.768, 2.328, 21.88], [6.65, 8.283, 16.076], [0.276, 4.855, 22.076], [2.025, 10.428, 23.89], [1.83, 6.184, 19.829], [5.522, 2.371, 23.834], [5.251, 7.111, 15.483], [3.7, 7.12, 19.792], [2.027, 5.178, 23.89], [3.775, 1.077, 23.464], [9.022, 2.371, 23.835], [3.775, 4.854, 22.075], [5.522, 7.62, 23.837], [9.025, 3.742, 22.363], [7.413, 3.453, 18.29], [7.276, 1.077, 23.462], [3.774, 10.104, 22.076], [7.322, 5.979, 18.039], [2.084, 3.417, 20.048], [5.524, 8.992, 22.364], [3.749, 2.042, 19.719], [7.27, 2.33, 21.878], [7.21, 0.611, 18.306], [7.255, 2.064, 19.77], [9.026, 5.18, 23.889], [5.557, 3.526, 20.26], [7.276, 4.857, 22.073], [0.082, 3.581, 18.239], [8.87, 8.736, 20.215], [6.296, 2.531, 14.211], [7.252, 7.357, 19.792], [3.641, 6.008, 15.347], [3.626, 0.057, 15.364], [10.213, 1.009, 15.045], [5.604, 6.221, 19.974], [0.206, 3.429, 14.355], [6.395, 0.63, 13.714], [4.427, 5.281, 9.536], [3.248, 4.493, 14.167], [9.169, 0.8, 10.136], [8.944, 4.782, 18.621], [5.54, 4.117, 12.308], [1.548, 10.029, 16.431], [2.113, 1.347, 13.519], [2.523, 7.179, 14.087], [0.641, 7.708, 16.187]]}, "structure_after_r2SCAN": {"cell_angstrom": [10.5, 10.5, 29.0], "elements": "Si O O Si Si O O O O Si O O O Si O Si O Si O O O O Si O Si Si Si Si O O Si O O O Si Si Si Si O O O O Si O O O Si O O O O O O O O Si O O O O O O O O O Si O Si O Si O Si O O O Hf O O Hf O Hf Hf Hf O O Hf Hf O Hf O O O Hf O Hf O O O O O Hf Hf O O Hf O Hf O O O O O O Hf Hf O O Hf O O O O O Hf O Hf O O O Hf O Hf O O O Hf Hf O O Hf O O O O O Sn Sn Sn Ag O O O O Ag O O Sn Ag O O O Ag", "tags": "011110101110101011011100011100110011010010000101001111111101111000100001212211212121211222211211112122212211112111122122121122222212211212112121111111111111111111", "positions_angstrom": [[6.169, 8.598, 8.491], [2.446, 9.436, 12.735], [9.761, 3.166, 9.703], [9.181, 0.471, 11.581], [6.75, 9.699, 12.813], [3.147, 6.063, 6.732], [2.835, 8.016, 17.883], [7.966, 6.501, 5.988], [5.389, 7.834, 9.719], [-1.004, -0.128, 16.046], [8.157, 9.815, 12.006], [3.481, 0.656, 8.152], [7.291, 2.84, 14.381], [1.668, 5.991, 7.422], [5.653, 9.148, 11.778], [1.436, 3.488, 6.123], [3.891, 7.242, 11.938], [1.694, 0.3, 12.289], [7.749, 8.847, 8.682], [0.194, 10.488, 11.864], [5.067, 1.234, 10.166], [9.459, 0.54, 17.556], [9.06, 3.06, 6.468], [9.16, 4.525, 7.113], [2.323, 1.757, 8.339], [9.962, 4.219, 10.932], [7.332, 5.583, 11.067], [0.81, 6.95, 10.145], [2.502, 4.258, 5.11], [5.231, 5.897, 5.332], [8.784, 7.82, 9.402], [8.579, 4.704, 11.675], [0.892, 1.212, 8.861], [1.892, 6.64, 8.902], [5.337, 7.665, 11.332], [8.766, 2.237, 14.026], [6.396, 6.218, 6.476], [2.524, 7.806, 12.635], [6.425, 4.864, 7.413], [9.197, 1.808, 7.502], [6.877, 8.645, 13.995], [5.918, 7.503, 7.331], [6.14, 3.351, 6.836], [2.119, 2.193, 6.787], [5.834, 2.175, 7.906], [3.036, 2.773, 9.498], [3.899, 4.96, 5.759], [1.454, 7.256, 11.574], [10.445, 3.09, 5.528], [4.702, 3.563, 6.087], [1.317, 5.666, 16.129], [4.117, 2.789, 12.109], [0.049, 5.557, 10.252], [0.553, 3.663, 11.969], [6.27, 6.467, 12.046], [3.755, 1.925, 10.81], [9.608, 5.662, 17.697], [8.846, 1.799, 12.458], [7.493, 2.953, 5.953], [6.402, 4.585, 10.283], [7.994, 6.955, 10.499], [10.274, 8.225, 9.925], [2.596, 0.857, 11.067], [9.209, 6.753, 8.32], [0.376, 6.528, 6.501], [5.028, 0.92, 8.57], [8.27, 9.281, 16.158], [9.854, 1.72, 8.984], [5.696, 10.062, 8.07], [9.309, 6.097, 6.871], [1.32, 4.409, 7.482], [3.394, 2.794, 16.158], [6.408, 9.632, 21.733], [6.429, 8.116, 17.852], [1.154, 1.897, 23.499], [4.658, 3.268, 22.024], [4.25, 4.192, 16.064], [8.219, 0.505, 19.727], [2.91, 5.852, 23.126], [-0.627, 8.408, 18.125], [1.158, 3.267, 22.026], [4.606, 9.531, 18.214], [8.157, 8.518, 22.026], [4.128, 1.762, 15.121], [4.66, 4.706, 23.55], [4.82, 4.265, 18.251], [-0.675, 6.904, 19.452], [6.406, 7.106, 21.542], [-0.59, 5.853, 23.126], [-0.595, 7.105, 21.542], [8.157, 7.148, 23.499], [4.671, 8.227, 19.835], [1.234, 9.347, 18.14], [4.659, 9.956, 23.549], [0.908, 4.521, 17.817], [4.801, 9.35, 16.131], [8.174, 2.998, 19.909], [8.127, 5.717, 19.801], [1.155, 7.146, 23.501], [4.581, 0.476, 19.713], [1.157, 8.517, 22.028], [6.409, 5.853, 23.126], [2.902, 7.105, 21.543], [0.981, 0.431, 19.43], [-0.592, 0.604, 23.124], [-0.592, 9.631, 21.736], [-0.625, 1.729, 19.362], [2.944, 5.102, 18.118], [2.874, 0.085, 17.868], [1.801, 3.03, 15.95], [-0.596, 1.855, 21.54], [3.592, 2.49, 17.737], [1.232, 8.22, 19.889], [1.258, 3.287, 13.783], [8.064, 9.558, 18.312], [8.158, 9.956, 23.55], [2.901, 1.855, 21.54], [6.184, 8.107, 15.745], [-0.591, 4.382, 21.737], [1.158, 9.955, 23.55], [0.998, 5.752, 19.434], [4.655, 1.898, 23.495], [4.942, 6.664, 15.288], [2.879, 6.726, 19.436], [1.16, 4.705, 23.551], [2.908, 0.604, 23.124], [8.155, 1.898, 23.495], [2.908, 4.381, 21.736], [4.655, 7.148, 23.498], [8.158, 3.269, 22.024], [6.517, 2.952, 17.971], [6.408, 0.604, 23.122], [2.907, 9.631, 21.736], [6.484, 5.469, 17.795], [1.258, 2.974, 19.625], [4.657, 8.519, 22.025], [2.849, 1.536, 19.414], [6.403, 1.857, 21.539], [6.343, 0.147, 18.02], [6.385, 1.591, 19.459], [8.159, 4.706, 23.55], [4.677, 3.012, 19.891], [6.409, 4.384, 21.734], [-0.708, 3.162, 17.902], [8.033, 8.238, 19.897], [5.509, 2.237, 13.845], [6.431, 6.833, 19.48], [3.114, 5.896, 15.346], [2.809, -0.497, 15.219], [9.155, 0.888, 14.846], [4.748, 5.742, 19.676], [-0.639, 3.344, 14.39], [6.124, 0.586, 13.229], [4.481, 4.573, 9.621], [2.78, 4.606, 13.815], [9.058, 0.727, 9.979], [8.099, 4.306, 18.282], [4.756, 4.97, 12.888], [0.49, 9.682, 16.017], [1.718, 1.413, 13.443], [2.349, 7.346, 14.152], [-0.021, 7.392, 15.847]]}, "run_times": ["melt and quench of 2 cells with the learned potential PET-MAD, 64 runs (162 atoms): 2,588 to 4,811 s each on 4 vCPUs (AMD EPYC, Intel Xeon).", "r²SCAN relaxation, 127 runs (162 atoms): 123 to 1,212 s each on 16 vCPUs (AMD EPYC, Intel Xeon).", "HSE06 single point, 3 runs (162 atoms): 427 to 565 s each on 16 vCPUs (AMD EPYC)."]}